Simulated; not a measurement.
{"formula": "HfTi2Ni2Pd2As4", "space_group": "Pm", "property": "electric field gradients and quadrupole couplings", "method": {"name": "r²SCAN", "program": "our DFT code", "known_error": "In our tests on 74 crystals, 83 quadrupole couplings of various elements lay typically 10% from the measured ones, and within 25% four times in five, though small ones can be far off."}, "notes": ["The gradients are for atoms at rest. Vzz is the tensor's principal value of largest size. A coupling is the size of eQVzz/h, for the isotope's tabulated quadrupole moment Q (Stone, IAEA, INDC(NDS)-0833, 2021). A site's number counts its element's sites in the structure's order.", "Spin–orbit coupling is left out, which can move the gradients at and beside Hf. In our tests it moved some heavy elements' by next to nothing, and Bi's in Bi₂Se₃ by over half."], "caution": "Some of these results are doubtful; see the notes after them.", "structure": {"cell": {"a": 6.333, "b": 3.75, "c": 7.401, "beta": 91.79}, "sites": [["Hf", "1a", 0, 0, 0], ["Ti", "1a", 0.5012, 0, 0.1356], ["Ti", "1b", 0.9263, 0.5, 0.6344], ["Ni", "1a", 0.6009, 0, 0.7604], ["Ni", "1b", 0.3181, 0.5, 0.8767], ["Pd", "1a", 0.0978, 0, 0.3852], ["Pd", "1b", 0.8145, 0.5, 0.2557], ["As", "1a", 0.2263, 0, 0.699], ["As", "1a", 0.6778, 0, 0.456], ["As", "1b", 0.2399, 0.5, 0.1914], ["As", "1b", 0.6946, 0.5, 0.9277]], "relaxed_in": "r²SCAN", "starting_structure": "a calculated one from the Open Quantum Materials Database"}, "values": {"sites": {"Hf": {"Vzz_1e21_V_per_m2": -8.6, "asymmetry": 0.18, "isotope": "177Hf", "quadrupole_coupling_size_MHz": 700, "highest_NQR_line_MHz": 150}, "Ti1": {"Vzz_1e21_V_per_m2": -0.84, "asymmetry": 0.57, "isotope": "49Ti", "quadrupole_coupling_size_MHz": 5.02, "highest_NQR_line_MHz": 1.04}, "Ti2": {"Vzz_1e21_V_per_m2": -3.15, "asymmetry": 0.71, "isotope": "49Ti", "quadrupole_coupling_size_MHz": 18.8, "highest_NQR_line_MHz": 3.81}, "Ni1": {"Vzz_1e21_V_per_m2": -1.22, "asymmetry": 0.53, "isotope": "61Ni", "quadrupole_coupling_size_MHz": 4.76, "highest_NQR_line_MHz": 2.49}, "Ni2": {"Vzz_1e21_V_per_m2": 0.36, "asymmetry": 0.07, "isotope": "61Ni", "quadrupole_coupling_size_MHz": 1.39, "highest_NQR_line_MHz": 0.697}, "Pd1": {"Vzz_1e21_V_per_m2": null}, "Pd2": {"Vzz_1e21_V_per_m2": null}, "As1": {"Vzz_1e21_V_per_m2": -2.11, "asymmetry": 0.45, "Vzz_axis": "at 58° to its shortest bond (to Ni)", "isotope": "75As", "quadrupole_coupling_size_MHz": 15.9, "highest_NQR_line_MHz": 8.2}, "As2": {"Vzz_1e21_V_per_m2": -13.4, "asymmetry": 0.96, "Vzz_axis": "towards a neighbouring Ti", "isotope": "75As", "quadrupole_coupling_size_MHz": 101, "highest_NQR_line_MHz": 57.7}, "As3": {"Vzz_1e21_V_per_m2": 10.4, "asymmetry": 0.14, "Vzz_axis": "at 12° to its shortest bond (to Ni)", "isotope": "75As", "quadrupole_coupling_size_MHz": 78.2, "highest_NQR_line_MHz": 39.2}, "As4": {"Vzz_1e21_V_per_m2": 4.27, "asymmetry": 0.37, "Vzz_axis": "towards a neighbouring Pd", "isotope": "75As", "quadrupole_coupling_size_MHz": 32.1, "highest_NQR_line_MHz": 16.4}}}, "ground_state": {"method": "r²SCAN", "program": "our DFT code", "energy_above_hull_meV_per_atom": 31, "magnetic_order": "none"}, "notes_on_the_results": {"notes": ["In 10²¹ V/m², Vzz comes out as −4.6 (asymmetry 0.11) at Pd1 and +2.38 (asymmetry 0.15) at Pd2. That isn't given as a value, since it's what is left of large parts that cancel, on which our codes have disagreed.", "By Löwdin's projections, As2's p orbital along the axis of Vzz holds 1.36 electrons, and the two across it 1.22 each on average; As3's p orbital along the axis of Vzz holds 1.23 electrons, and the two across it 1.31 each on average; As4's p orbital along the axis of Vzz holds 1.30 electrons, and the two across it 1.33 each on average. These counts move charge from anions to cations, so they compare only between sites with like neighbours, and to about 0.03 electron. In our tests an imbalance of under 0.2 electron followed the gradient poorly.", "The gradient at Ni1 and Ni2 is less sure than the known error says. In our repeats of gradients over 0.3 × 10²¹ V/m² that passed our other checks, our DFT code's and VASP's sizes differed by over a quarter at 17 of 48 sites of Ni and 12 of 44 of Ir, against 4% of all others.", "At Hf, Ti1, Ti2, Ni1 and Ni2, a coarser mesh of k-points may change the gradient by up to a quarter, or by 0.04 × 10²¹ V/m² where it is small.", "Where the asymmetry is near 1, Vzz's sign and axis say little."]}, "run_times": {"this_property": ["Our DFT code, r²SCAN single point with electric field gradients, 2 runs (11 atoms): 40 s (504 k-points) and 96 s (1,080 k-points) on 16 vCPUs (Intel Xeon).", "Our DFT code, r²SCAN single point (11 atoms, 504 k-points): 45 s on 16 vCPUs (Intel Xeon).", "Together these used 48 vCPU-minutes."]}}